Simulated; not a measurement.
{"property": "capture of carriers at a defect's level", "host": "wurtzite AlN", "formula": "AlN", "space_group": "P6_3mc", "defect": "Sc on a site of Al next to Ti on a site of Al", "symbol": "Sc_Al–Ti_Al", "level": "(0/-1)", "method": "Every value is calculated by DFT, and not measured, in our plane-wave PAW DFT code. Each is under its method's name: the screened hybrid HSE06; DD-r²SCAN, which is r²SCAN with a share of 1/ε∞ = 0.236 of unscreened exact exchange; the middle-range hybrid HISS; or plain r²SCAN, whose gap is too narrow. The cell has 160 sites, on r²SCAN's lattice, with one mean-value k-point and smooth cutoffs centred on 480 eV (HSE06 and HISS) and 510 eV (DD-r²SCAN and r²SCAN). Each charge's start came from a search of many sites, shapes and spins in r²SCAN and HSE06, on an earlier build. HSE06 relaxed those starts. To find two states that a downhill path joins, one charge's structure is then given the other charge and relaxed. Each method relaxed both states at those spins, and followed each along the line through the minima, with closed shells kept unpolarised. Lower electronic states were searched for at both minima's structures, and not at the other points. The points take a looser SCF tolerance than the default, which moved a test's energy by under 0.2 meV. Where the carrier leaves its orbital on the defect, the difference of the two curves is extended as a straight line. Levels have Kumagai and Oba's correction (Phys. Rev. B 89, 195205), and count from that method's own band edges. The ions beyond the cell are added, as a second vibration that a point charge displaces, to the relaxation energies, Huang–Rhys factors, light, barriers and cross-sections. Cross-sections follow Alkauskas, Yan and Van de Walle (Phys. Rev. B 90, 075202), on each method's anharmonic curves. All take HSE06's electron–phonon coupling with the bands within 26 meV of the edge, uncorrected for the cell's charge, and a point charge's Sommerfeld factor at HSE06's harmonic mean mass. That analysis is by our own code. There is no spin–orbit coupling, dispersion term, vibrational entropy or narrowing of the gap by vibrations.", "lab_check": {"result": "This kind missed most of the marks that were set before it was compared with measurements. Only its levels passed. The figures are HSE06's, mostly for Si, Ge and GaN, and no gate oxide or silicon nitride was checked.", "levels": "Passed in HSE06 and DD-r²SCAN, and missed in the other two. 55 of 57 were found, and missed by 0.13 eV on average (10% of the gap), and by up to 0.67. DD-r²SCAN's missed by 0.13, HISS's by 0.18 and r²SCAN's by 0.28. Differences within a host missed by 0.14 eV, which is 90% of their mean size, though those over 0.2 eV had the right sign in 93% of pairs. The only three in oxides (Ga₂O₃ and ZnO) were all about 0.4 eV too shallow (34 to 71% of their depth). HSE06's gaps of GaN and AlN are 8% too narrow, and the other hybrids' 5 to 16% too wide. Oxides' gaps may be further off.", "relaxation_energies": "Missed. 20 were too large by 0.17 eV on average (53% of the measured mean), as an offset and not a factor, and the other hybrids' were larger still. In GaN about 0.07 eV of that comes from how the measured ones are defined. Changes within a host were good to 28%, and those over 0.1 eV had the right sign in 96% of pairs. Ten phonon energies were 37% too low, largely as they leave out the ions beyond the cell.", "light": "Missed. All 16 energies were too low, by 0.45 eV on average (17%; DD-r²SCAN's missed by 12% and HISS's by 11%) and by up to 1.3 in ZnO, though changes over 0.2 eV within a host all had the right sign. Ten widths in GaN were within 11% on average, but their order was unreliable.", "cross_sections": "Missed badly. 30 of 44 got a value. The 16 that release under three times their relaxation energy were off by a median factor of 10, and by up to 10⁵. The other 14 were off by a median factor of about 6,000, and by up to 10¹⁰ or more, nearly all too low, as were all 7 at attractive centres.", "barriers": "Missed. The cross-sections' own had a value for only 11, which missed by 0.02 eV on average, or as much as their size. Of the 16 classical barriers on the curves, 8 were under 0.1 eV, and the rest were 0.12 to 2.3 eV. So a high barrier or a small cross-section here doesn't show that the real capture is slow."}, "known_error": "A random sample, of 69 levels of 25 defects, was repeated in HSE06 in a cell about twice as large, at one k-point. In gaps over 2 eV the levels moved by 0.3% of the gap on average, the relaxation energies by 1.5% of their mean and the barriers by 5% of theirs. In narrower gaps those were 1.3%, 7% and 27%, the last mostly in a few cases. Cross-sections typically moved under twofold, but at worst by over 10⁵ (in Ge). By the later, fuller set of those repeats, about one in nine distances between the minima, and one in seven Huang–Rhys factors, moved by 10% or more. Searching 26 crossings in all coordinates changed their barriers by about 20% of their mean, and lowered 5 by over 0.1 eV. In a small cell, VASP's HSE06 repeated 172 sums of the two relaxation energies to 0.3% of their mean in the wider gaps, and to 0.5% in the narrower. In one more it ended in another electronic state, and was 55% higher. A barrier that rests on an extended curve is rough. Searching 61 defects again, with three times the random moves, found a lower state at 7 of their 183 stable charges (4%).", "definitions": "Q is the mass-weighted distance along the straight line from the higher charge's minimum (x = 0) to the lower's (x = 1). A charge's relaxation energy is its energy at the other's structure above its own minimum. Its phonon energy is from the cell's curvature along Q about that minimum, and its Huang–Rhys factor counts the phonons in its relaxation. A barrier on the curves is the least classical energy at which the two states meet, with the carrier at its band's edge. Tunnelling or a crossing off the line can make a real activation energy far lower, and a repulsive centre's field adds to it. Marcus's is (released − λ)²/4λ, for the mean relaxation energy λ, where the two are within twofold. A capture is inverted if it releases more than the final charge's relaxation energy. Light's energies are vertical ones, between the level and that band's edge. They're given where they lie in the gap and both charges keep the carrier on the defect, and don't show that it glows. A width is at half height, for a Gaussian. It takes one vibration along the line for all those in the cell, and so is narrower than they would give wherever soft and stiff ones both take part. A cross-section is for direct capture by many phonons alone, into one final structure, and is the coefficient over √(3kT/m), with the density-of-states mass. It leaves out capture through excited or hydrogen-like states, other vibrations, Auger capture and light, so a real one can be far larger. The carrier is taken to be in its band, though many oxides trap holes by themselves. A host's atom between the sites, with an empty site beside it, has sometimes just swung aside by about 1 Å, with its bonds whole. A small v is a vacancy.", "notes_with_values_in_HSE06_unless_they_name_another_method": ["Some of these results are doubtful; see the notes after them."], "band_gap_eV": {"HSE06": 5.59, "DD-r²SCAN": 6.65, "HISS": 6.62, "r²SCAN": 4.91}, "level_above_valence_band_eV": {"HSE06": 4.7, "DD-r²SCAN": 5.17, "HISS": 5.2, "r²SCAN": 4.07}, "distance_between_the_minima_u½Å": {"HSE06": 1.66, "DD-r²SCAN": 1.66, "HISS": 1.67, "r²SCAN": 1.63}, "longest_move_of_an_atom_Å": {"HSE06": 0.18, "DD-r²SCAN": 0.18, "HISS": 0.18, "r²SCAN": 0.19}, "part_of_each_relaxation_energy_from_ions_beyond_the_cell_eV": 0.2, "states": [{"charge": 0, "net_spin_μB": 1, "structure_in_HSE06": "One Sc lies on a 4-fold site of Al, with 4 N at 2.03 to 2.05 Å. One Ti lies on a 4-fold site of Al, with 4 N at 1.96 to 2.06 Å. Those two atoms are 3.09 Å apart.", "relaxation_energy_eV": {"HSE06": 0.85, "DD-r²SCAN": 0.9, "HISS": 0.97, "r²SCAN": 0.81}, "phonon_energy_meV": {"HSE06": 45, "DD-r²SCAN": 47, "HISS": 49, "r²SCAN": 44}, "Huang_Rhys_factor": {"HSE06": 16.0, "DD-r²SCAN": 17.0, "HISS": 17.0, "r²SCAN": 16.0}}, {"charge": -1, "net_spin_μB": 2, "structure_in_HSE06": "One Sc lies on a 4-fold site of Al, with 4 N at 2.04 to 2.08 Å. One Ti lies on a 4-fold site of Al, with 4 N at 2.03 to 2.22 Å. Those two atoms are 2.85 Å apart.", "relaxation_energy_eV": {"HSE06": 0.78, "DD-r²SCAN": 0.83, "HISS": 0.89, "r²SCAN": 0.75}, "phonon_energy_meV": {"HSE06": 43, "DD-r²SCAN": 45, "HISS": 46, "r²SCAN": 43}, "Huang_Rhys_factor": {"HSE06": 15.0, "DD-r²SCAN": 16.0, "HISS": 17.0, "r²SCAN": 14.0}}], "electron_capture": {"reaction": "Sc_Al–Ti_Al(0) + e⁻ → Sc_Al–Ti_Al(-1)", "centre": "neutral", "energy_released_eV": {"HSE06": 0.89, "DD-r²SCAN": 1.48, "HISS": 1.42, "r²SCAN": 0.83}, "barrier_on_the_curves_eV": {"HSE06": 0.0, "r²SCAN": 0.0}, "Marcus's_barrier_eV": {"HSE06": 0.0, "DD-r²SCAN": 0.11, "HISS": 0.07, "r²SCAN": 0.0}, "emitted_light_eV": {"HSE06": 0.11, "DD-r²SCAN": 0.65, "HISS": 0.53, "r²SCAN": 0.09}, "its_width_at_0_K_eV": {"DD-r²SCAN": 0.51}, "absorbed_light_that_frees_the_carrier_eV": {"HSE06": 1.74, "DD-r²SCAN": 2.37, "HISS": 2.38, "r²SCAN": 1.64}, "doubts_on_the_cross_section": "The coupling along the line is very weak, as it is where symmetry forbids it, so other vibrations, or a band just past the edge, may carry the capture.", "direct_multiphonon_cross_section_at_300_K_cm²": {"HSE06": 9.2e-18, "DD-r²SCAN": 5.2e-19, "HISS": 1.5e-18, "r²SCAN": 9.5e-18}, "its_range_among_the_hybrids_in_decades": 1.2, "in_HSE06": {"coupling_eV_per_u½Å": 0.0016, "coupling_taken_at": "Sc_Al–Ti_Al(-1)", "Sommerfeld_factor_at_300_K": 1.0, "coefficient_at_300_K_cm³_per_s": 2e-10, "cross_section_cm²": {"150 K": 1.3e-17, "450 K": 7.2e-18}, "its_activation_energy_near_300_K_eV": -0.01}}, "hole_capture": {"reaction": "Sc_Al–Ti_Al(-1) + h⁺ → Sc_Al–Ti_Al(0)", "centre": "attractive", "energy_released_eV": {"HSE06": 4.7, "DD-r²SCAN": 5.17, "HISS": 5.2, "r²SCAN": 4.07}, "barrier_rests_on_an_extended_curve_in": "DD-r²SCAN, HISS and r²SCAN", "barrier_on_the_curves_eV": {"HSE06": "over 2.5", "DD-r²SCAN": "over 2.5", "HISS": "over 2.5", "r²SCAN": "over 2.5"}, "Marcus's_barrier_eV": {"HSE06": "over 2.5", "DD-r²SCAN": "over 2.5", "HISS": "over 2.5", "r²SCAN": "over 2.5"}, "emitted_light_eV": {"HSE06": 3.85, "DD-r²SCAN": 4.27, "HISS": 4.23, "r²SCAN": 3.26}, "its_width_at_0_K_eV": {"HSE06": 0.54, "DD-r²SCAN": 0.55, "HISS": 0.57, "r²SCAN": 0.52}, "absorbed_light_that_frees_the_carrier_eV": {"HSE06": 5.48, "DD-r²SCAN": 6.0, "HISS": 6.09, "r²SCAN": 4.82}, "doubts_on_the_cross_section": "In HSE06 the capture releases over three times its relaxation energy, where one vibration gives far too little, and other routes usually take over. The coupling along the line is very weak, as it is where symmetry forbids it, so other vibrations, or a band just past the edge, may carry the capture. An attractive centre often captures much faster through its hydrogen-like states.", "direct_multiphonon_cross_section_at_300_K_cm²": {"HSE06": "under 1e-24", "DD-r²SCAN": "under 1e-24", "HISS": "under 1e-24", "r²SCAN": "under 1e-24"}, "in_HSE06": {"coupling_eV_per_u½Å": 0.0002, "coupling_taken_at": "Sc_Al–Ti_Al(0)", "Sommerfeld_factor_at_300_K": 16.0}}, "agreement_between_methods": {"the_level_lies": {"in the gap's upper half": "HSE06, DD-r²SCAN, HISS and r²SCAN"}, "the_lower_barrier_on_the_curves_is": {"the electron's": "HSE06, DD-r²SCAN, HISS and r²SCAN"}, "the_electron's_capture_is": {"inverted": "HSE06, DD-r²SCAN, HISS and r²SCAN"}, "the_hole's_capture_is": {"inverted": "HSE06, DD-r²SCAN, HISS and r²SCAN"}, "range_of_λ_among_the_hybrids_as_percent_of_its_mean": 13}, "atoms_in_HSE06": {"orbital_that_takes_the_carrier": "By Löwdin's projections at x = 0.5 and one k-point, which can make like atoms differ, it has 80% on Ti1 (mostly d), and 1% on the half of the atoms that is furthest from the defect.", "bonds_and_near_distances_that_change_most_Å_from_0_to_-1": ["Sc1–Ti1 3.09 → 2.85", "N7–Ti1 2.060 → 2.222", "N6–Ti1 2.955 → 2.794", "N1–Ti1 1.961 → 2.048", "N2–Ti1 1.964 → 2.042", "N8–Sc1 2.929 → 2.996", "Al1–N2 1.880 → 1.837"], "columns": "atom | place at x = 0, in Å from the defect's middle | move to x = 1, in Å | moments at x = 0 and 1, in μB | Bader charges likewise", "nearest_atoms": ["Sc1 | 0.82 0.48 -1.22 | -0.02 -0.01 0.07 | 0.03 0.19 | 1.92 1.84", "Ti1 | -0.82 -0.48 1.22 | 0.07 0.04 -0.16 | 0.79 1.35 | 1.84 1.53", "N1 | -0.75 -2.37 0.72 | -0.02 -0.08 -0.02 | 0.01 0.04 | -2.31 -2.38", "N2 | -2.42 0.54 0.72 | -0.07 0.02 -0.02 | 0.01 0.04 | -2.31 -2.38", "N3 | 0.89 0.52 0.82 | 0.11 0.06 0.05 | 0.03 0.04 | -2.18 -2.24", "N4 | 2.49 -0.52 -1.79 | -0.01 0.00 0.01 | 0.00 0.00 | -2.34 -2.36", "N5 | 0.80 2.43 -1.79 | 0.00 0.00 0.01 | 0.00 0.00 | -2.34 -2.36", "N6 | -0.91 -0.52 -1.73 | -0.03 -0.02 0.01 | 0.01 0.02 | -2.35 -2.39", "N7 | -0.77 -0.45 3.28 | 0.02 0.01 0.00 | 0.03 0.03 | -2.33 -2.40", "N8 | 0.79 0.46 -4.15 | -0.01 0.00 0.00 | 0.00 0.00 | -2.48 -2.48", "Al1 | -3.90 -0.42 1.34 | 0.00 0.00 0.01 | 0.01 0.01 | 2.48 2.48"]}, "curves_in_HSE06": {"columns": "x | Q in u½Å | the cell's energy in eV above its own minimum, of Sc_Al–Ti_Al(0) | of Sc_Al–Ti_Al(-1). Brackets mark a point that the curve leaves out, as one charge's electrons are changing their state there or before it, and a dash one that wasn't obtained.", "points": ["-2.03 | -3.37 | 2.686 | –", "-1.43 | -2.37 | 1.364 | –", "-0.94 | -1.56 | 0.604 | (1.978)", "-0.46 | -0.76 | 0.143 | 1.192", "0.00 | 0.00 | 0.000 | 0.581", "0.25 | 0.41 | 0.041 | 0.332", "0.50 | 0.83 | 0.165 | 0.150", "0.75 | 1.24 | 0.369 | 0.038", "1.00 | 1.66 | 0.652 | 0.000", "1.48 | 2.45 | 1.416 | 0.146", "1.97 | 3.27 | 2.491 | 0.607", "2.47 | 4.08 | 3.871 | 1.406", "2.98 | 4.93 | 5.614 | 2.606"]}, "host_crystal": {"primitive_cell_Å": ["3.1071 0.0000 0.0000", "-1.5536 2.6908 0.0000", "0.0000 0.0000 4.9789"], "supercell_matrix": [[-4, 0, 0], [1, -2, 2], [2, 5, 0]], "nearest_image_Å": 12.4, "means_over_directions_in_r²SCAN": {"optical_permittivity": 4.24, "static_permittivity": 8.23, "mean_longitudinal_optical_phonon_meV": 113}, "masses_of_one_band_and_valley_in_HSE06": {"electron": {"density_of_states": 0.3, "harmonic_mean": 0.3}, "hole": {"density_of_states": 1.6, "harmonic_mean": 0.64}}}, "notes_on_the_results": {"notes_with_values_in_HSE06_unless_they_name_another_method": ["This Sc_Al–Ti_Al(0) lies 0.08 eV above the lowest that was found at that charge, and so is metastable. The level between the two charges' lowest states is at 4.78 eV from the valence band's edge."]}, "run_times": ["HSE06 relaxation and search for lower electronic states in our DFT code, 4 runs (160 atoms): 27 to 35 s each on one H100.", "HSE06 in our DFT code: both charges' relaxations, the points of both curves, and the searches for lower electronic states (160 atoms): 201 s on one H100.", "HSE06 relaxation of the perfect supercell, and band edges in the primitive cell, in our DFT code (160 atoms): 16 s on one H200.", "HSE06 electron–phonon couplings with the band edges in our DFT code (160 atoms): 127 s on one H100.", "DD-r²SCAN in our DFT code: both charges' relaxations, the points of both curves, and the searches for lower electronic states (160 atoms): 321 s on one H100.", "DD-r²SCAN relaxation of the perfect supercell, and band edges in the primitive cell, in our DFT code (160 atoms): 17 s on one H200.", "HISS in our DFT code: both charges' relaxations, the points of both curves, and the searches for lower electronic states (160 atoms): 280 s on one H100.", "HISS relaxation of the perfect supercell, and band edges in the primitive cell, in our DFT code (160 atoms): 34 s on one H200.", "r²SCAN in our DFT code: both charges' relaxations, the points of both curves, and the searches for lower electronic states (160 atoms): 821 s on 32 vCPUs (AMD EPYC 9755).", "r²SCAN relaxation of the perfect supercell, and band edges in the primitive cell, in our DFT code (160 atoms): 12 s on one H200."]}